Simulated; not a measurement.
{"material": "amorphous SiO₂/largely crystalline HfO₂ with an oxide layer of 75% La and 25% Mg", "family": "dipole layers between amorphous silica and largely crystalline hafnia", "design": {"dopant": "La", "codopant": "Mg", "share": 25}, "added_cations_1e14_per_cm2": {"La": 5.44, "Mg": 1.81}, "method": "Learned potentials made this structure. NEP89 quenched the two films, and PET-MAD relaxed them, and then, with every mass set to 25 u, melted the middle of the stack at 5000 K, held it at 3200 K for 4.5 ps, cooled it to 1400 K in 9 ps and then to 100 K, and relaxed it. r²SCAN at 500 eV (PAW, Γ point, dipole correction) then relaxed it for up to 12 steps, towards 0.12 eV/Å. Atoms tagged 0 stayed where the potentials put them, and those tagged 2 moved as one body. The undoped stacks' and crystalline oxides' values were calculated beforehand in the DFT code, with the same PAW files. A threshold shift is the vacuum step of a blank, which is the same stack with a layer of HfO₂, less this stack's.", "check_against_measurements": "This method missed its check: for six elements, differences between mean shifts were 0.32 V off, where 0.25 was allowed and predicting no change gives 0.44. That supports a large change's direction, and not its size. The other quantities are unchecked.", "limits": "There is no silicon channel, gate metal or fixed charge, and the layer was put at the interface by hand. The potentials have no explicit long-range electrostatics. PET-MAD's energies favour large dipoles more than r²SCAN's do, so it probably exaggerates differences between layers. The slab's free faces can set its gap. The melt's height is fixed by an assumed volume for each oxide, which the added thickness mostly repeats.", "note": "This is one small glass. Its step scatters from glass to glass by 0.6 to 1.2 V, depending on the layer, so only the mean of many is a prediction. A state's shares are as the DFT code divides it among the atoms, and another division would give other shares.", "zero_of_the_shifts": "The blank only adds HfO₂ to HfO₂, which should shift nothing, yet its vacuum step lies 0.26 ± 0.05 V from that of the stack with no layer, for an unknown cause. So the zero of these shifts is unsure by about that much, and those from the blank were mostly more negative than the measured ones.", "threshold_shift_of_all_cells_V": {"mean": -0.544, "standard_error": 0.069, "cells": 126, "mean_from_the_stack_with_no_layer": -0.279}, "r2SCAN": {"vacuum_step_hafnia_less_silica_eV": -0.458, "slab_gap_eV": 4.079, "highest_filled_state_shares": {"O": 0.92, "Si": 0.01, "Hf": 0.04, "La": 0.03, "Mg": 0.01}, "lowest_empty_state_shares": {"O": 0.61, "Si": 0.15, "Hf": 0.1, "La": 0.08, "Mg": 0.06}, "threshold_shift_V": -1.219, "largest_force_left_eV_per_angstrom": 0.249, "dopants": {"La": {"effective_coordination_number": 4.82, "oxygen_bond_angstrom": 2.401, "share_of_its_oxygens_on_Si": 0.42, "share_of_its_oxygens_on_Hf": 0.71}, "Mg": {"effective_coordination_number": 3.86, "oxygen_bond_angstrom": 2.015, "share_of_its_oxygens_on_Si": 0.43, "share_of_its_oxygens_on_Hf": 0.71}}, "Si_O_Si_bridges": 40, "oxygens_on_one_Si": 16, "O_O_bonds": 0}, "structure_from_the_learned_potentials": {"cell_angstrom": [10.5, 10.5, 29.0], "elements": "O O O O Si O O Si Si Si O O Si O O O O Si Si O O O O O Si Si O Si O O O O O Si Si Si O Si Si Si Si O O O O O O Si O O O O O O O O O O Si Si Si O O Si O O Si O O O Si O O O Hf O O Hf O O O Hf O O Hf O Hf Hf O O O O Hf Hf Hf O O O Hf Hf O O O O O O O Hf Hf Hf Hf O O Hf Hf O O O O Hf O O Hf Hf O Hf O Hf O O O Hf O O O O O O Hf O O O O O O La Mg La O La La O Mg O O O La O O O O O La", "tags": "0100101111100111011011101001101010000000011100100110101000010000011011102121121212222122211211122112222222111111122211111211211212121212222212111111111111111111111", "positions_angstrom": [[6.782, 2.084, 7.354], [7.059, 7.731, 10.299], [2.41, 1.189, 8.151], [6.141, 0.869, 5.114], [1.412, 6.533, 11.864], [6.708, 7.78, 6.382], [1.441, 8.119, 12.163], [10.252, 2.132, 10.853], [10.32, 5.164, 9.667], [6.618, 8.271, 11.765], [5.316, 3.254, 14.283], [4.824, 8.987, 5.235], [7.979, 6.825, 6.8], [5.388, 2.142, 11.902], [4.652, 5.923, 9.995], [9.54, 8.458, 10.442], [10.348, 5.186, 8.036], [2.298, 0.548, 9.62], [8.549, 7.431, 9.746], [9.706, 1.882, 7.756], [1.116, 1.212, 10.579], [0.328, 5.86, 12.84], [8.917, 5.856, 10.129], [5.014, 4.557, 7.551], [4.766, 2.039, 10.364], [10.426, 5.354, 6.42], [1.465, 5.712, 5.968], [1.923, 2.119, 14.326], [2.036, 9.476, 9.273], [2.702, 5.34, 8.246], [1.017, 6.018, 10.332], [10.083, 3.88, 5.864], [10.345, 3.604, 10.23], [9.359, 0.531, 8.59], [7.016, 2.098, 5.741], [4.957, 0.007, 5.842], [5.346, 5.989, 5.292], [6.513, 0.741, 8.211], [1.21, 9.049, 7.874], [5.143, 7.518, 5.902], [9.977, 2.309, 6.21], [7.424, 7.572, 13.008], [9.602, 1.948, 12.318], [0.702, 3.145, 14.388], [9.336, 6.486, 5.925], [7.905, 10.429, 8.229], [3.647, 0.874, 10.414], [2.366, 6.455, 7.119], [0.948, 1.643, 5.875], [6.903, 9.858, 12.067], [6.081, 1.328, 9.669], [7.331, 5.355, 6.99], [0.26, 9.835, 18.657], [8.602, 1.874, 5.401], [4.204, 3.4, 9.684], [1.222, 7.476, 7.664], [6.362, 3.542, 5.341], [3.753, 7.246, 6.765], [2.174, 0.802, 6.555], [4.498, 6.339, 11.6], [5.979, 4.816, 6.27], [10.334, 9.829, 8.149], [5.356, 10.391, 7.44], [4.13, 4.898, 8.867], [1.809, 9.721, 6.527], [2.881, 2.155, 15.649], [4.595, 2.122, 13.405], [3.577, 0.885, 5.734], [9.182, 1.092, 10.104], [5.386, 5.504, 12.655], [5.627, 7.851, 16.973], [8.545, 7.534, 8.12], [7.632, 5.6, 22.06], [0.948, 7.4, 17.743], [2.38, 6.719, 22.356], [6.898, 4.915, 15.617], [7.019, 7.434, 17.782], [9.382, 1.467, 22.358], [9.321, 7.398, 19.987], [7.63, 8.126, 21.868], [9.382, 9.506, 14.157], [4.13, 4.135, 23.456], [4.122, 2.878, 21.873], [5.88, 8.091, 23.819], [2.38, 1.47, 22.358], [8.884, 3.356, 15.558], [5.882, 6.717, 22.351], [4.129, 9.384, 23.454], [2.383, 5.285, 23.886], [5.94, 1.468, 16.555], [0.422, 4.562, 17.922], [0.627, 8.125, 21.87], [7.413, 8.167, 19.67], [6.175, 0.556, 18.403], [4.115, 2.872, 19.773], [5.883, 5.283, 23.88], [0.628, 2.876, 21.875], [4.338, 7.339, 17.853], [4.139, 8.006, 19.787], [5.881, 1.468, 22.356], [9.381, 2.84, 23.828], [2.378, 8.092, 23.826], [5.88, 0.032, 23.883], [2.381, 0.034, 23.884], [4.13, 0.353, 22.064], [7.63, 2.875, 21.872], [5.72, 4.03, 19.365], [0.498, 3.426, 19.568], [7.48, 3.213, 19.854], [0.77, 8.044, 19.58], [4.126, 0.709, 16.097], [0.695, 1.9, 18.275], [9.496, 6.852, 15.612], [0.63, 9.381, 23.455], [7.631, 9.38, 23.453], [9.381, 0.03, 23.884], [2.967, 6.067, 12.026], [5.927, 1.596, 20.215], [5.883, 6.942, 20.285], [9.398, 0.851, 18.348], [2.536, 10.116, 16.803], [7.631, 0.351, 22.066], [5.232, 5.403, 14.677], [9.649, 1.788, 14.625], [9.38, 8.089, 23.822], [2.128, 0.433, 18.635], [2.548, 4.033, 19.39], [7.632, 4.134, 23.453], [7.67, 1.392, 14.038], [9.38, 5.283, 23.882], [9.547, 0.576, 16.34], [0.631, 4.132, 23.459], [2.438, 1.607, 20.293], [5.88, 2.843, 23.824], [2.388, 6.832, 20.17], [0.631, 0.349, 22.065], [0.633, 5.598, 22.066], [2.379, 2.842, 23.83], [9.383, 6.716, 22.353], [4.122, 8.128, 21.87], [9.412, 1.809, 20.214], [4.13, 5.602, 22.065], [7.938, 9.964, 18.763], [3.57, 5.31, 15.616], [5.571, 9.519, 16.831], [7.134, 9.579, 14.526], [6.917, 2.836, 15.448], [8.858, 5.782, 13.769], [7.702, 2.05, 18.238], [10.434, 9.657, 12.111], [0.349, 9.02, 15.924], [1.082, 0.684, 14.211], [7.378, 1.247, 12.073], [5.014, 7.891, 11.773], [3.013, 2.35, 13.091], [4.058, 1.312, 18.276], [8.85, 5.335, 17.198], [4.764, 0.654, 14.139], [5.658, 7.375, 15.428], [2.552, 9.311, 19.7], [5.599, 9.397, 19.547], [9.063, 4.356, 19.6], [2.468, 5.558, 17.501]]}, "structure_after_r2SCAN": {"cell_angstrom": [10.5, 10.5, 29.0], "elements": "O O O O Si O O Si Si Si O O Si O O O O Si Si O O O O O Si Si O Si O O O O O Si Si Si O Si Si Si Si O O O O O O Si O O O O O O O O O O Si Si Si O O Si O O Si O O O Si O O O Hf O O Hf O O O Hf O O Hf O Hf Hf O O O O Hf Hf Hf O O O Hf Hf O O O O O O O Hf Hf Hf Hf O O Hf Hf O O O O Hf O O Hf Hf O Hf O Hf O O O Hf O O O O O O Hf O O O O O O La Mg La O La La O Mg O O O La O O O O O La", "tags": "0100101111100111011011101001101010000000011100100110101000010000011011102121121212222122211211122112222222111111122211111211211212121212222212111111111111111111111", "positions_angstrom": [[6.782, 2.084, 7.354], [6.999, 7.748, 10.197], [2.41, 1.189, 8.151], [6.141, 0.869, 5.114], [1.399, 6.195, 11.946], [6.708, 7.78, 6.382], [1.296, 7.702, 12.566], [10.295, 2.14, 10.85], [10.305, 5.159, 9.667], [6.496, 8.278, 11.651], [5.362, 2.946, 14.253], [4.824, 8.987, 5.235], [7.979, 6.825, 6.8], [5.38, 2.119, 11.848], [4.681, 5.954, 9.916], [9.538, 8.454, 10.425], [10.348, 5.186, 8.036], [2.325, 0.549, 9.603], [8.523, 7.448, 9.743], [9.706, 1.882, 7.756], [1.168, 1.256, 10.516], [0.34, 5.263, 12.694], [8.9, 5.869, 10.144], [5.014, 4.557, 7.551], [4.765, 2.041, 10.333], [10.426, 5.354, 6.42], [1.465, 5.712, 5.968], [1.979, 1.921, 14.311], [2.034, 9.469, 9.288], [2.702, 5.34, 8.246], [1.017, 5.997, 10.325], [10.083, 3.88, 5.864], [10.302, 3.587, 10.164], [9.359, 0.531, 8.59], [7.016, 2.098, 5.741], [4.957, 0.007, 5.842], [5.346, 5.989, 5.292], [6.513, 0.741, 8.211], [1.21, 9.049, 7.874], [5.143, 7.518, 5.902], [9.977, 2.309, 6.21], [7.354, 7.577, 12.838], [9.775, 1.949, 12.335], [0.757, 2.905, 14.565], [9.336, 6.486, 5.925], [7.905, 10.429, 8.229], [3.691, 0.83, 10.373], [2.366, 6.455, 7.119], [0.948, 1.643, 5.875], [6.715, 9.847, 11.933], [6.095, 1.356, 9.648], [7.331, 5.355, 6.99], [0.302, 9.342, 18.31], [8.602, 1.874, 5.401], [4.177, 3.396, 9.668], [1.222, 7.476, 7.664], [6.362, 3.542, 5.341], [3.753, 7.246, 6.765], [2.174, 0.802, 6.555], [4.499, 6.239, 11.532], [5.979, 4.816, 6.27], [10.334, 9.829, 8.149], [5.356, 10.391, 7.44], [4.13, 4.898, 8.867], [1.809, 9.721, 6.527], [2.988, 1.811, 15.586], [4.576, 1.92, 13.315], [3.577, 0.885, 5.734], [9.211, 1.082, 10.115], [5.482, 5.329, 12.43], [5.692, 7.404, 16.696], [8.545, 7.534, 8.12], [7.658, 5.12, 21.729], [0.956, 6.876, 17.408], [2.406, 6.239, 22.026], [7.258, 4.597, 15.016], [7.069, 6.946, 17.492], [9.408, 0.988, 22.027], [9.363, 6.898, 19.66], [7.655, 7.646, 21.537], [9.471, 9.366, 13.751], [4.156, 3.656, 23.126], [4.148, 2.399, 21.542], [5.906, 7.612, 23.488], [2.405, 0.991, 22.027], [8.916, 2.764, 15.824], [5.908, 6.238, 22.02], [4.155, 8.905, 23.124], [2.408, 4.805, 23.555], [6.063, 0.918, 16.216], [0.547, 4.08, 17.648], [0.653, 7.646, 21.539], [7.453, 7.67, 19.371], [6.219, 0.046, 18.13], [4.166, 2.369, 19.455], [5.909, 4.804, 23.549], [0.654, 2.397, 21.544], [4.387, 6.898, 17.546], [4.176, 7.535, 19.476], [5.907, 0.988, 22.025], [9.407, 2.361, 23.497], [2.404, 7.613, 23.495], [5.906, -0.448, 23.552], [2.407, -0.446, 23.553], [4.156, -0.126, 21.733], [7.656, 2.396, 21.541], [5.754, 3.522, 19.01], [0.56, 2.901, 19.248], [7.527, 2.734, 19.524], [0.806, 7.561, 19.239], [4.174, 0.262, 15.838], [0.715, 1.396, 17.914], [9.503, 6.697, 15.272], [0.656, 8.901, 23.124], [7.657, 8.901, 23.122], [9.407, -0.449, 23.554], [3.0, 5.85, 11.966], [5.944, 1.115, 19.92], [5.903, 6.447, 19.962], [9.42, 0.355, 18.03], [2.592, 9.629, 16.469], [7.657, -0.129, 21.735], [5.381, 5.058, 14.425], [9.725, 1.513, 14.56], [9.405, 7.61, 23.492], [2.157, -0.058, 18.303], [2.608, 3.537, 19.111], [7.658, 3.654, 23.122], [7.763, 1.244, 13.84], [9.405, 4.804, 23.551], [9.461, 0.006, 16.033], [0.657, 3.653, 23.128], [2.44, 1.123, 19.951], [5.905, 2.364, 23.493], [2.421, 6.35, 19.823], [0.657, -0.13, 21.734], [0.658, 5.118, 21.735], [2.405, 2.363, 23.499], [9.408, 6.237, 22.022], [4.148, 7.648, 21.539], [9.463, 1.329, 19.892], [4.155, 5.122, 21.734], [7.991, 9.45, 18.49], [3.73, 4.938, 15.376], [5.625, 9.059, 16.576], [7.28, 9.468, 14.421], [7.011, 2.486, 15.294], [8.747, 5.774, 13.378], [7.702, 1.497, 17.988], [10.757, 9.573, 11.979], [0.443, 8.543, 15.568], [1.171, 0.493, 14.06], [7.342, 1.145, 11.919], [4.919, 7.805, 11.727], [3.005, 2.262, 13.047], [4.123, 0.806, 17.971], [9.101, 4.962, 16.88], [4.701, 0.389, 13.87], [5.76, 6.957, 15.158], [2.579, 8.826, 19.364], [5.647, 8.905, 19.277], [9.103, 3.861, 19.235], [2.585, 5.08, 17.25]]}, "run_times": ["melt and quench of 2 cells with the learned potential PET-MAD, 64 runs (163 atoms): 2,056 to 5,463 s each on 4 vCPUs (AMD EPYC, Intel Xeon).", "r²SCAN relaxation, 126 runs (163 atoms): 130 to 1,142 s each on 16 vCPUs (AMD EPYC, Intel Xeon).", "HSE06 single point, 4 runs (163 atoms): 418 to 1,018 s each on 16 vCPUs (AMD EPYC, Intel Xeon)."]}